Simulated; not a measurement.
{"formula": "MgAuAl", "space_group": "P-62m", "property": "electric field gradients and quadrupole couplings", "method": {"name": "r²SCAN", "program": "dft", "known_error": "These runs use's own PAW data, which differ from the ground state's."}, "notes": ["The gradients are for atoms at rest. Vzz is the tensor's principal value of largest size. A coupling is the size of eQVzz/h, for the isotope's tabulated quadrupole moment Q (Stone, IAEA, INDC(NDS)-0833, 2021). A site's number counts its element's sites in the structure's order.", "Spin–orbit coupling is left out, which can move the gradients at and beside Au. In our tests it moved some heavy elements' by next to nothing, and Bi's in Bi₂Se₃ by over half."], "caution": "Some of these results are doubtful; see the notes after them.", "values": {"sites": {"Mg": {"Vzz_1e21_V_per_m2": 0.38, "asymmetry": 0.2, "isotope": "25Mg", "quadrupole_coupling_size_MHz": 1.83, "highest_NQR_line_MHz": 0.545}, "Au1": {"Vzz_1e21_V_per_m2": -25.4, "asymmetry": 0.0, "Vzz_axis": "along c", "isotope": "197Au", "quadrupole_coupling_size_MHz": 337, "highest_NQR_line_MHz": 168}, "Au2": {"Vzz_1e21_V_per_m2": 8.16, "asymmetry": 0.0, "Vzz_axis": "along c", "isotope": "197Au", "quadrupole_coupling_size_MHz": 108, "highest_NQR_line_MHz": 54.0}, "Al": {"Vzz_1e21_V_per_m2": -0.57, "asymmetry": 0.95, "isotope": "27Al", "quadrupole_coupling_size_MHz": 2.02, "highest_NQR_line_MHz": 0.539}}}, "structure": {"cell": {"a": 6.745, "c": 4.114}, "sites": [["Mg", "3f", 0.4151, 0, 0], ["Au", "1a", 0, 0, 0], ["Au", "2d", "1/3", "2/3", 0.5], ["Al", "3g", 0.7551, 0, 0.5]], "relaxed_in": "r²SCAN", "starting_structure": "a calculated one from the Alexandria database"}, "ground_state": {"method": "r²SCAN", "program": "dft", "energy_above_hull_meV_per_atom": 32, "magnetic_order": "none"}, "notes_on_the_results": {"notes": ["By Löwdin's projections in the DFT code, Au1's d orbitals hold 9.59 electrons, and dxy + dx²−y² − (dxz + dyz)/2 − dz² is +0.09, with z along the axis of Vzz; Au2's d orbitals hold 9.70 electrons, and dxy + dx²−y² − (dxz + dyz)/2 − dz² is −0.06, with z along the axis of Vzz. These counts move charge from anions to cations, so they compare only between sites with like neighbours, and to about 0.03 electron. A positive imbalance makes Vzz more positive, but uneven p orbitals, which aren't counted, often outweigh it.", "The gradient at Au1 and Au2 is less sure than the known error says. Those of linear gold(I) were 11 to 38% too small, and those of square-planar gold(III) up to 1.9 mm/s off, most of all where the measured one is near zero.", "At Mg and Al, a coarser mesh of k-points may change the gradient by up to a quarter, or by 0.04 × 10²¹ V/m² where it is small.", "Where the asymmetry is near 1, Vzz's sign and axis say little.", "The remaining notes are on the crystal's structure and ground state.", "The crystal lies 32 meV per atom above another structure of this formula, one built by analogy with a form of CaAuAl, in space group Pnma."]}, "run_times": {"this_property": ["r²SCAN single point with electric field gradients (9 atoms, 2,880 k-points): 1.9 min on 4 vCPUs (Intel Xeon).", "r²SCAN single point with electric field gradients on a coarser k-mesh as a check (9 atoms, 1,600 k-points): 33 s on 4 vCPUs (Intel Xeon).", "r²SCAN single point (9 atoms, 768 k-points): 28 s on 4 vCPUs (Intel Xeon).", "Together these used 12 vCPU-minutes."]}}